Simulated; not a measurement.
{"formula": "YIr", "space_group": "Pm-3m", "property": "relaxed structure and ground state", "method": {"name": "HSEsol", "program": "dft", "in_general": "The crystal is relaxed with density functional theory in a plane-wave PAW code, using HSEsol, a hybrid of PBEsol with a quarter of exact exchange at short range, with spin. DFT starts from a learned potential's guess (PET-MAD or PET-OMat) where that lies near the starting structure, and from the starting structure too where the guess goes far. A few collinear magnetic orders are tried wherever a moment survives, and the relaxation keeps the starting symmetry unless such an order lowers it. All this is at 0 K, for perfectly ordered crystals, without zero-point energy, spin–orbit coupling, a Hubbard U or long-range dispersion forces. Here r²SCAN relaxes each crystal first and searches its magnetic orders. HSEsol then relaxes it again on a coarser k-mesh, and its energy is corrected to the usual mesh by the change that r²SCAN shows between the two. In HSE06, where we tested it, that leaves an error of about 2 meV per atom in an insulator, and up to 20 in a metal. Where both functionals give a crystal no moments and a gap of over 0.15 eV, and r²SCAN shows that the coarser mesh displaces its structure, that is corrected in the same way.", "caveats": ["HSEsol keeps HSE06's screening length, which HSE06's authors chose partly by its agreement with 13 solids' measured band gaps."]}, "notes": ["HSEsol began from r²SCAN's result, and ran on a coarser k-mesh. Its energy is corrected to the usual mesh by the change that r²SCAN shows between the two, which in a metal leaves it uncertain by 5 to 20 meV per atom."], "values": {"volume_Å3_per_atom": 19.3, "density_g_per_cm3": 12.09, "formation_energy_eV_per_atom": -0.89, "band_gap_eV": 0.0, "magnetic_order": "antiferromagnetic", "net_spin_moment_μB_per_formula_unit": 0.0, "largest_atomic_spin_moment_μB": 0.27}, "structure": {"cell": {"a": 3.38}, "sites": [["Y", "1a", 0, 0, 0], ["Ir", "1b", 0.5, 0.5, 0.5]], "relaxed_in": "HSEsol", "starting_structure": "a measured one from the Crystallography Open Database", "before_relaxation": {"space_group": "Pm-3m", "cell": {"a": 3.4}, "sites": [["Y", "1a", 0, 0, 0], ["Ir", "1b", 0.5, 0.5, 0.5]]}}, "measured": ["Measured at an unlisted temperature: a = 3.400 Å (Zeitschrift für Metallkunde 80, 192, 1989; COD 1523282). The relaxed volume is 1.8% smaller."], "notes_on_the_results": {"notes": ["Relaxed YIr: space group Pm-3m, 2 atoms in the primitive cell, 19.30 Å³ per atom, 12.09 g/cm³", "Neighbours: Y has 8 Ir at 2.93 Å and 6 Y at 3.38 Å. Ir has 8 Y at 2.93 Å and 6 Ir at 3.38 Å.", "Formation energy: −0.890 eV per atom, from hcp Y (space group P6_3/mmc, ferromagnetic in the lowest state that our search found in HSEsol, unlike the real metal) and fcc Ir (space group Fm-3m).", "Magnetism: antiferromagnetic, with no net moment. Spins are opposed in 1/3 of the Ir–Ir pairs at 3.38 Å and in 2/3 at 4.78 Å. The spins form alternating (100) layers, 3.4 Å apart. The moments within atomic spheres, whose radii are about 0.4 of each atom's shortest bond and so grow with it, are Ir ±0.27 μB. r²SCAN searched the magnetic orders from six collinear starts, and its best with opposed spins was then relaxed in HSEsol, as were parallel spins. In HSEsol it lies 6.7 meV per Ir below them, give or take 40 on these k-meshes, which is too little to rank them. In r²SCAN itself, the best order with opposed spins lies 3.1 meV per Ir below parallel spins.", "This order strains the crystal by up to 1.5%, which is averaged out in the structure above.", "r²SCAN had relaxed the crystal to 19.95 Å³ per atom.", "Band gap (HSEsol): none, so it is a metal."]}, "run_times": {"this_calculation": ["r²SCAN single point, 12 runs: from 4 s (2 atoms, 1,372 k-points, light settings) to 28 s (4 atoms, 2,700 k-points, spin-polarised) on 4 vCPUs (Intel Xeon), summing to 2.1 min.", "r²SCAN relaxation, 5 runs (spin-polarised): from 10 s (2 atoms, 2,916 k-points, 4 steps) to 30 s (4 atoms, 486 k-points, 8 steps) on 4 vCPUs (Intel Xeon), summing to 88 s.", "r²SCAN relaxation (4 atoms, 2,744 k-points, spin-polarised, 5 steps): 16 s on 16 vCPUs (AMD EPYC).", "r²SCAN single point, 2 runs (spin-polarised, light settings): 9 s (4 atoms, 686 k-points) and 25 s (8 atoms, 432 k-points) on 4 vCPUs (Intel Xeon).", "HSEsol single point, 2 runs (spin-polarised): 95 s (2 atoms, 1,024 k-points) and 4.2 min (4 atoms, 512 k-points) on 16 vCPUs (AMD EPYC).", "HSEsol relaxation, 3 runs (spin-polarised): from 2.9 min (2 atoms, 1,024 k-points, 5 steps) to 17 min (4 atoms, 512 k-points, 6 steps) on 16 vCPUs (AMD EPYC), summing to 23 min.", "Together these used 8.1 vCPU-hours."]}}